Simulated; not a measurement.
{"formula": "RbAgLaBr5", "space_group": "C2/c", "property": "electric field gradients and quadrupole couplings", "method": {"name": "r²SCAN+rVV10", "program": "dft", "known_error": "In our tests on 74 crystals, 83 quadrupole couplings of various elements lay typically 10% from the measured ones, and within 25% four times in five, though small ones can be far off."}, "notes": ["The gradients are for atoms at rest. Vzz is the tensor's principal value of largest size. A coupling is the size of eQVzz/h, for the isotope's tabulated quadrupole moment Q (Stone, IAEA, INDC(NDS)-0833, 2021). A site's number counts its element's sites in the structure's order.", "The remaining notes are on the crystal's structure and ground state.", "r²SCAN+rVV10 puts Cu's and Ag's filled d levels too high, so such a compound's gap is typically 1 to 2 eV too narrow, and can close."], "caution": "Some of these results are doubtful; see the notes after them.", "structure": {"cell": {"a": 9.168, "b": 12.812, "c": 10.489, "beta": 108.32}, "sites": [["Rb", "4e", 0, 0.3713, 0.25], ["Ag", "4e", 0, 0.6729, 0.25], ["La", "4a", 0, 0, 0], ["Br", "4e", 0, 0.1037, 0.25], ["Br", "8f", 0.132, 0.1984, 0.6169], ["Br", "8f", 0.1835, 0.4284, 0.9659]], "relaxed_in": "r²SCAN+rVV10", "starting_structure": "a calculated one from the Alexandria database"}, "values": {"sites": {"Rb": {"Vzz_1e21_V_per_m2": 3.23, "asymmetry": 0.99, "isotope": "87Rb", "quadrupole_coupling_size_MHz": 10.4, "highest_NQR_line_MHz": 6.0}, "Ag": {"Vzz_1e21_V_per_m2": -3.17, "asymmetry": 0.6}, "La": {"Vzz_1e21_V_per_m2": -5.47, "asymmetry": 0.8, "isotope": "139La", "quadrupole_coupling_size_MHz": 27.2, "highest_NQR_line_MHz": 5.43}, "Br1": {"Vzz_1e21_V_per_m2": 6.93, "asymmetry": 0.98, "isotope": "79Br", "quadrupole_coupling_size_MHz": 51.7, "highest_NQR_line_MHz": 29.7}, "Br2": {"Vzz_1e21_V_per_m2": 11.5, "asymmetry": 0.24, "Vzz_axis": "at 18° to its shortest bond (to Ag)", "isotope": "79Br", "quadrupole_coupling_size_MHz": 85.9, "highest_NQR_line_MHz": 43.4}, "Br3": {"Vzz_1e21_V_per_m2": 13.1, "asymmetry": 0.55, "Vzz_axis": "towards a neighbouring Ag", "isotope": "79Br", "quadrupole_coupling_size_MHz": 98.0, "highest_NQR_line_MHz": 51.4}}}, "ground_state": {"method": "r²SCAN+rVV10", "program": "dft", "energy_above_hull_meV_per_atom": 94, "magnetic_order": "none"}, "notes_on_the_results": {"notes": ["By Löwdin's projections, Br1's p orbital along the axis of Vzz holds 1.73 electrons, and the two across it 1.85 each on average; Br2's p orbital along the axis of Vzz holds 1.78 electrons, and the two across it 1.87 each on average; Br3's p orbital along the axis of Vzz holds 1.78 electrons, and the two across it 1.88 each on average. These counts move charge from anions to cations, so they compare only between sites with like neighbours, and to about 0.03 electron. In our tests an imbalance of under 0.2 electron followed the gradient poorly.", "Where the asymmetry is near 1, Vzz's sign and axis say little."]}, "run_times": {"this_property": ["r²SCAN+rVV10 single point with electric field gradients (16 atoms, 84 k-points): 27 s on 16 vCPUs (Intel Xeon).", "r²SCAN+rVV10 single point (16 atoms, 84 k-points): 32 s on 16 vCPUs (Intel Xeon).", "Together these used 16 vCPU-minutes."]}}